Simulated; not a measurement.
{"series": "A molecule breaks one of a surface atom's bonds (the etchant: HCl; the proton's relay: none; the surface: α-cristobalite SiO₂(101) with 4.9 single silanols per nm²; the site: 1; the bond: to *O (a back bond); the atom's bonds to the solid: 3)", "what_changes": "the atom's end groups", "about": "These values are gathered from the members' own records, and the series may have further members that aren't given here. A pair of members is compared in the methods that have both. The methods disagree on it if two put it in opposite orders, each by more than any stated margin, and it's otherwise too close to tell if one is within that margin. Signs are counted likewise. A percentage is null where the mean size is within the margin. Agreement between methods doesn't show that they're right.", "quantities": [{"quantity": "the barrier from the lowest earlier minimum on the surface to the saddle, in eV", "methods_and_checks": ["Plane-wave PAW DFT on slabs in the DFT code, with no zero-point terms. A learned potential proposed the structures, r²SCAN+rVV10 converged them, and any other method is a single point on those. Where 17 saddles from the same search were set against experiments, mostly for small molecules on silicon and metals, r²SCAN+rVV10's energy from the gas was off by 0.38 eV on average (70% of their mean size), and too low in 16. Against seven measured activation energies of eliminations from silanes, halodisilanes and germanes in the gas, r²SCAN+rVV10 with zero-point terms was off by 0.18 eV on average (8%), and missed our mark on the changes between like reactions (0.28 eV off, or about 100% of their mean size). On those molecules ωB97M-V (7%) and CCSD(T) (5%) met our marks. The highest step of one atom's removal didn't predict the measured activation energies of eight whole etches of Si and SiO₂, and missed our mark. Three of those, all by halogens or their atoms, had a stage for which no path to a stable product was found, and the other five were off by 0.8 eV on average (about 80%). RPBE has no dispersion term, so can put a state that dispersion binds, as it does a large adsorbed molecule, far too high. The methods' agreement is therefore also counted without it. A value “on a cluster” is a hybrid's on the slab, corrected to the named method on a cluster that is cut from it, and so isn't independent of that hybrid's."], "members": [{"member": "(OH)", "r²SCAN+rVV10": 1.34, "CCSD(T) on a cluster": 1.4, "HSE06-D3(BJ)": 1.35, "rev-vdW-DF2": 1.34, "RPBE": 1.45, "ωB97M-V": 1.29}, {"member": "F", "r²SCAN+rVV10": 1.57, "CCSD(T) on a cluster": 1.74, "HSE06-D3(BJ)": 1.58, "rev-vdW-DF2": 1.55, "RPBE": 1.62, "ωB97M-V": 1.6}], "agreement": {"margin": 0.03, "all methods but CCSD(T) on a cluster and RPBE": {"on_each_member's_sign": {"agree": 2, "disagree": 0}, "on_each_pair's_order": {"agree": 1, "disagree": 0}}, "all methods": {"on_each_member's_sign": {"agree": 2, "disagree": 0}, "on_each_pair's_order": {"agree": 1, "disagree": 0}}, "HSE06-D3(BJ) against r²SCAN+rVV10": {"on_each_member's_sign": {"agree": 2, "disagree": 0}, "on_each_pair's_order": {"agree": 1, "disagree": 0}, "mean_difference": 0.01, "mean_absolute_difference_as_percent_of_the_mean_size": 0.7, "mean_absolute_difference_in_changes_between_members_as_percent_of_their_mean_size": 0.0}, "rev-vdW-DF2 against r²SCAN+rVV10": {"on_each_member's_sign": {"agree": 2, "disagree": 0}, "on_each_pair's_order": {"agree": 1, "disagree": 0}, "mean_difference": -0.01, "mean_absolute_difference_as_percent_of_the_mean_size": 0.7, "mean_absolute_difference_in_changes_between_members_as_percent_of_their_mean_size": 8.7}, "ωB97M-V against r²SCAN+rVV10": {"on_each_member's_sign": {"agree": 2, "disagree": 0}, "on_each_pair's_order": {"agree": 1, "disagree": 0}, "mean_difference": -0.01, "mean_absolute_difference_as_percent_of_the_mean_size": 2.7, "mean_absolute_difference_in_changes_between_members_as_percent_of_their_mean_size": 34.8}, "CCSD(T) on a cluster against r²SCAN+rVV10": {"on_each_member's_sign": {"agree": 2, "disagree": 0}, "on_each_pair's_order": {"agree": 1, "disagree": 0}, "mean_difference": 0.115, "mean_absolute_difference_as_percent_of_the_mean_size": 7.9, "mean_absolute_difference_in_changes_between_members_as_percent_of_their_mean_size": 47.8}, "RPBE against r²SCAN+rVV10": {"on_each_member's_sign": {"agree": 2, "disagree": 0}, "on_each_pair's_order": {"agree": 1, "disagree": 0}, "mean_difference": 0.08, "mean_absolute_difference_as_percent_of_the_mean_size": 5.5, "mean_absolute_difference_in_changes_between_members_as_percent_of_their_mean_size": 26.1}}}, {"quantity": "the largest rise on the whole way from the reactants to the products, any desorption included, in eV", "methods_and_checks": ["Plane-wave PAW DFT on slabs in the DFT code, with no zero-point terms. A learned potential proposed the structures, r²SCAN+rVV10 converged them, and any other method is a single point on those. Where 17 saddles from the same search were set against experiments, mostly for small molecules on silicon and metals, r²SCAN+rVV10's energy from the gas was off by 0.38 eV on average (70% of their mean size), and too low in 16. Against seven measured activation energies of eliminations from silanes, halodisilanes and germanes in the gas, r²SCAN+rVV10 with zero-point terms was off by 0.18 eV on average (8%), and missed our mark on the changes between like reactions (0.28 eV off, or about 100% of their mean size). On those molecules ωB97M-V (7%) and CCSD(T) (5%) met our marks. The highest step of one atom's removal didn't predict the measured activation energies of eight whole etches of Si and SiO₂, and missed our mark. Three of those, all by halogens or their atoms, had a stage for which no path to a stable product was found, and the other five were off by 0.8 eV on average (about 80%). RPBE has no dispersion term, so can put a state that dispersion binds, as it does a large adsorbed molecule, far too high. The methods' agreement is therefore also counted without it. A value “on a cluster” is a hybrid's on the slab, corrected to the named method on a cluster that is cut from it, and so isn't independent of that hybrid's."], "members": [{"member": "(OH)", "r²SCAN+rVV10": 1.34, "CCSD(T) on a cluster": 1.4, "HSE06-D3(BJ)": 1.35, "rev-vdW-DF2": 1.34, "RPBE": 1.55, "ωB97M-V": 1.29}, {"member": "F", "r²SCAN+rVV10": 1.57, "CCSD(T) on a cluster": 1.74, "HSE06-D3(BJ)": 1.58, "rev-vdW-DF2": 1.55, "RPBE": 1.62, "ωB97M-V": 1.6}], "agreement": {"margin": 0.03, "all methods but CCSD(T) on a cluster and RPBE": {"on_each_member's_sign": {"agree": 2, "disagree": 0}, "on_each_pair's_order": {"agree": 1, "disagree": 0}}, "all methods": {"on_each_member's_sign": {"agree": 2, "disagree": 0}, "on_each_pair's_order": {"agree": 1, "disagree": 0}}, "HSE06-D3(BJ) against r²SCAN+rVV10": {"on_each_member's_sign": {"agree": 2, "disagree": 0}, "on_each_pair's_order": {"agree": 1, "disagree": 0}, "mean_difference": 0.01, "mean_absolute_difference_as_percent_of_the_mean_size": 0.7, "mean_absolute_difference_in_changes_between_members_as_percent_of_their_mean_size": 0.0}, "rev-vdW-DF2 against r²SCAN+rVV10": {"on_each_member's_sign": {"agree": 2, "disagree": 0}, "on_each_pair's_order": {"agree": 1, "disagree": 0}, "mean_difference": -0.01, "mean_absolute_difference_as_percent_of_the_mean_size": 0.7, "mean_absolute_difference_in_changes_between_members_as_percent_of_their_mean_size": 8.7}, "ωB97M-V against r²SCAN+rVV10": {"on_each_member's_sign": {"agree": 2, "disagree": 0}, "on_each_pair's_order": {"agree": 1, "disagree": 0}, "mean_difference": -0.01, "mean_absolute_difference_as_percent_of_the_mean_size": 2.7, "mean_absolute_difference_in_changes_between_members_as_percent_of_their_mean_size": 34.8}, "CCSD(T) on a cluster against r²SCAN+rVV10": {"on_each_member's_sign": {"agree": 2, "disagree": 0}, "on_each_pair's_order": {"agree": 1, "disagree": 0}, "mean_difference": 0.115, "mean_absolute_difference_as_percent_of_the_mean_size": 7.9, "mean_absolute_difference_in_changes_between_members_as_percent_of_their_mean_size": 47.8}, "RPBE against r²SCAN+rVV10": {"on_each_member's_sign": {"agree": 2, "disagree": 0}, "on_each_pair's_order": {"agree": 1, "disagree": 0}, "mean_difference": 0.13, "mean_absolute_difference_as_percent_of_the_mean_size": 8.9, "mean_absolute_difference_in_changes_between_members_as_percent_of_their_mean_size": 69.6}}}, {"quantity": "the saddle's energy from the gas, in eV", "methods_and_checks": ["Plane-wave PAW DFT on slabs in the DFT code, with no zero-point terms. A learned potential proposed the structures, r²SCAN+rVV10 converged them, and any other method is a single point on those. Where 17 saddles from the same search were set against experiments, mostly for small molecules on silicon and metals, r²SCAN+rVV10's energy from the gas was off by 0.38 eV on average (70% of their mean size), and too low in 16. Against seven measured activation energies of eliminations from silanes, halodisilanes and germanes in the gas, r²SCAN+rVV10 with zero-point terms was off by 0.18 eV on average (8%), and missed our mark on the changes between like reactions (0.28 eV off, or about 100% of their mean size). On those molecules ωB97M-V (7%) and CCSD(T) (5%) met our marks. The highest step of one atom's removal didn't predict the measured activation energies of eight whole etches of Si and SiO₂, and missed our mark. Three of those, all by halogens or their atoms, had a stage for which no path to a stable product was found, and the other five were off by 0.8 eV on average (about 80%). RPBE has no dispersion term, so can put a state that dispersion binds, as it does a large adsorbed molecule, far too high. The methods' agreement is therefore also counted without it. A value “on a cluster” is a hybrid's on the slab, corrected to the named method on a cluster that is cut from it, and so isn't independent of that hybrid's."], "members": [{"member": "(OH)", "r²SCAN+rVV10": 0.91, "CCSD(T) on a cluster": 1.08, "HSE06-D3(BJ)": 0.9, "rev-vdW-DF2": 0.94, "RPBE": 1.32, "ωB97M-V": 0.96}, {"member": "F", "r²SCAN+rVV10": 1.09, "CCSD(T) on a cluster": 1.31, "HSE06-D3(BJ)": 1.09, "rev-vdW-DF2": 1.09, "RPBE": 1.45, "ωB97M-V": 1.16}], "agreement": {"margin": 0.03, "all methods but CCSD(T) on a cluster and RPBE": {"on_each_member's_sign": {"agree": 2, "disagree": 0}, "on_each_pair's_order": {"agree": 1, "disagree": 0}}, "all methods": {"on_each_member's_sign": {"agree": 2, "disagree": 0}, "on_each_pair's_order": {"agree": 1, "disagree": 0}}, "HSE06-D3(BJ) against r²SCAN+rVV10": {"on_each_member's_sign": {"agree": 2, "disagree": 0}, "on_each_pair's_order": {"agree": 1, "disagree": 0}, "mean_difference": -0.005, "mean_absolute_difference_as_percent_of_the_mean_size": 0.5, "mean_absolute_difference_in_changes_between_members_as_percent_of_their_mean_size": 5.6}, "rev-vdW-DF2 against r²SCAN+rVV10": {"on_each_member's_sign": {"agree": 2, "disagree": 0}, "on_each_pair's_order": {"agree": 1, "disagree": 0}, "mean_difference": 0.015, "mean_absolute_difference_as_percent_of_the_mean_size": 1.5, "mean_absolute_difference_in_changes_between_members_as_percent_of_their_mean_size": 16.7}, "ωB97M-V against r²SCAN+rVV10": {"on_each_member's_sign": {"agree": 2, "disagree": 0}, "on_each_pair's_order": {"agree": 1, "disagree": 0}, "mean_difference": 0.06, "mean_absolute_difference_as_percent_of_the_mean_size": 6.0, "mean_absolute_difference_in_changes_between_members_as_percent_of_their_mean_size": 11.1}, "CCSD(T) on a cluster against r²SCAN+rVV10": {"on_each_member's_sign": {"agree": 2, "disagree": 0}, "on_each_pair's_order": {"agree": 1, "disagree": 0}, "mean_difference": 0.195, "mean_absolute_difference_as_percent_of_the_mean_size": 19.5, "mean_absolute_difference_in_changes_between_members_as_percent_of_their_mean_size": 27.8}, "RPBE against r²SCAN+rVV10": {"on_each_member's_sign": {"agree": 2, "disagree": 0}, "on_each_pair's_order": {"agree": 1, "disagree": 0}, "mean_difference": 0.385, "mean_absolute_difference_as_percent_of_the_mean_size": 38.5, "mean_absolute_difference_in_changes_between_members_as_percent_of_their_mean_size": 27.8}}}, {"quantity": "the adsorption energy, in eV", "methods_and_checks": ["Plane-wave PAW DFT on slabs in the DFT code, with no zero-point terms. A learned potential proposed the structures, r²SCAN+rVV10 converged them, and any other method is a single point on those. Where 17 saddles from the same search were set against experiments, mostly for small molecules on silicon and metals, r²SCAN+rVV10's energy from the gas was off by 0.38 eV on average (70% of their mean size), and too low in 16. Against seven measured activation energies of eliminations from silanes, halodisilanes and germanes in the gas, r²SCAN+rVV10 with zero-point terms was off by 0.18 eV on average (8%), and missed our mark on the changes between like reactions (0.28 eV off, or about 100% of their mean size). On those molecules ωB97M-V (7%) and CCSD(T) (5%) met our marks. The highest step of one atom's removal didn't predict the measured activation energies of eight whole etches of Si and SiO₂, and missed our mark. Three of those, all by halogens or their atoms, had a stage for which no path to a stable product was found, and the other five were off by 0.8 eV on average (about 80%). RPBE has no dispersion term, so can put a state that dispersion binds, as it does a large adsorbed molecule, far too high. The methods' agreement is therefore also counted without it. A value “on a cluster” is a hybrid's on the slab, corrected to the named method on a cluster that is cut from it, and so isn't independent of that hybrid's."], "members": [{"member": "(OH)", "r²SCAN+rVV10": -0.43, "CCSD(T) on a cluster": -0.31, "HSE06-D3(BJ)": -0.44, "rev-vdW-DF2": -0.4, "RPBE": -0.13, "ωB97M-V": -0.33}, {"member": "F", "CCSD(T) on a cluster": -0.43, "rev-vdW-DF2": -0.46, "RPBE": -0.17, "ωB97M-V": -0.43}]}, {"quantity": "the reaction energy, in eV", "methods_and_checks": ["Plane-wave PAW DFT on slabs in the DFT code, with no zero-point terms. A learned potential proposed the structures, r²SCAN+rVV10 converged them, and any other method is a single point on those. Where 17 saddles from the same search were set against experiments, mostly for small molecules on silicon and metals, r²SCAN+rVV10's energy from the gas was off by 0.38 eV on average (70% of their mean size), and too low in 16. Against seven measured activation energies of eliminations from silanes, halodisilanes and germanes in the gas, r²SCAN+rVV10 with zero-point terms was off by 0.18 eV on average (8%), and missed our mark on the changes between like reactions (0.28 eV off, or about 100% of their mean size). On those molecules ωB97M-V (7%) and CCSD(T) (5%) met our marks. The highest step of one atom's removal didn't predict the measured activation energies of eight whole etches of Si and SiO₂, and missed our mark. Three of those, all by halogens or their atoms, had a stage for which no path to a stable product was found, and the other five were off by 0.8 eV on average (about 80%). RPBE has no dispersion term, so can put a state that dispersion binds, as it does a large adsorbed molecule, far too high. The methods' agreement is therefore also counted without it. A value “on a cluster” is a hybrid's on the slab, corrected to the named method on a cluster that is cut from it, and so isn't independent of that hybrid's."], "members": [{"member": "(OH)", "note": "It's to the lowest product found, which is at another bond or site than the path. The path's own is +0.82 eV in r²SCAN+rVV10.", "r²SCAN+rVV10": 0.02, "CCSD(T) on a cluster": 0.14, "HSE06-D3(BJ)": 0.03, "rev-vdW-DF2": 0.09, "RPBE": 0.43, "ωB97M-V": 0.04}, {"member": "F", "note": "It's to the lowest product found, which is at another bond or site than the path. The path's own is +0.76 eV in r²SCAN+rVV10.", "r²SCAN+rVV10": 0.08, "CCSD(T) on a cluster": 0.21, "HSE06-D3(BJ)": 0.11, "rev-vdW-DF2": 0.13, "RPBE": 0.55, "ωB97M-V": 0.1}], "agreement": {"margin": 0.03, "all methods but CCSD(T) on a cluster and RPBE": {"on_each_member's_sign": {"agree": 1, "disagree": 0, "too_close_to_tell": 1}, "on_each_pair's_order": {"agree": 1, "disagree": 0}}, "all methods": {"on_each_member's_sign": {"agree": 1, "disagree": 0, "too_close_to_tell": 1}, "on_each_pair's_order": {"agree": 1, "disagree": 0}}, "HSE06-D3(BJ) against r²SCAN+rVV10": {"on_each_member's_sign": {"agree": 1, "disagree": 0, "too_close_to_tell": 1}, "on_each_pair's_order": {"agree": 1, "disagree": 0}, "mean_difference": 0.02, "mean_absolute_difference_as_percent_of_the_mean_size": 40.0, "mean_absolute_difference_in_changes_between_members_as_percent_of_their_mean_size": 33.3}, "rev-vdW-DF2 against r²SCAN+rVV10": {"on_each_member's_sign": {"agree": 1, "disagree": 0, "too_close_to_tell": 1}, "on_each_pair's_order": {"agree": 1, "disagree": 0}, "mean_difference": 0.06, "mean_absolute_difference_as_percent_of_the_mean_size": 120.0, "mean_absolute_difference_in_changes_between_members_as_percent_of_their_mean_size": 33.3}, "ωB97M-V against r²SCAN+rVV10": {"on_each_member's_sign": {"agree": 1, "disagree": 0, "too_close_to_tell": 1}, "on_each_pair's_order": {"agree": 1, "disagree": 0}, "mean_difference": 0.02, "mean_absolute_difference_as_percent_of_the_mean_size": 40.0, "mean_absolute_difference_in_changes_between_members_as_percent_of_their_mean_size": 0.0}, "CCSD(T) on a cluster against r²SCAN+rVV10": {"on_each_member's_sign": {"agree": 1, "disagree": 0, "too_close_to_tell": 1}, "on_each_pair's_order": {"agree": 1, "disagree": 0}, "mean_difference": 0.125, "mean_absolute_difference_as_percent_of_the_mean_size": 250.0, "mean_absolute_difference_in_changes_between_members_as_percent_of_their_mean_size": 16.7}, "RPBE against r²SCAN+rVV10": {"on_each_member's_sign": {"agree": 1, "disagree": 0, "too_close_to_tell": 1}, "on_each_pair's_order": {"agree": 1, "disagree": 0}, "mean_difference": 0.44, "mean_absolute_difference_as_percent_of_the_mean_size": 880.0, "mean_absolute_difference_in_changes_between_members_as_percent_of_their_mean_size": 100.0}}}]}